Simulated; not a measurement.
{"formula": "C9H17NO2", "space_group": "P-1", "property": "electric field gradients and quadrupole couplings", "method": {"name": "r²SCAN+rVV10", "program": "dft", "known_error": "In our tests on 74 crystals, 83 quadrupole couplings of various elements lay typically 10% from the measured ones, and within 25% four times in five, though small ones can be far off."}, "notes": ["The gradients are for atoms at rest. Vzz is the tensor's principal value of largest size. A coupling is the size of eQVzz/h, for the isotope's tabulated quadrupole moment Q (Stone, IAEA, INDC(NDS)-0833, 2021). A site's number counts its element's sites in the structure's order.", "Our tests had no ²H, and no ¹⁴N in a molecule. Where water or a CH₃, NH₃ or NH₄ group turns, a measured coupling is an average, and can be far smaller.", "The remaining notes are on the crystal's structure and ground state.", "In a crystal of molecules, the gap in r²SCAN+rVV10 was typically 35 to 45% narrower than by G₀W₀ in our tests."], "caution": "Some of these results are doubtful; see the notes after them.", "values": {"sites": {"C1": {"Vzz_1e21_V_per_m2": -0.69, "asymmetry": 0.63}, "C2": {"Vzz_1e21_V_per_m2": -0.48, "asymmetry": 0.59}, "C3": {"Vzz_1e21_V_per_m2": -0.53, "asymmetry": 0.67}, "C4": {"Vzz_1e21_V_per_m2": -0.4, "asymmetry": 0.84}, "C5": {"Vzz_1e21_V_per_m2": -0.56, "asymmetry": 0.69}, "C6": {"Vzz_1e21_V_per_m2": -0.31, "asymmetry": 0.89}, "C7": {"Vzz_1e21_V_per_m2": 0.84, "asymmetry": 0.59}, "C8": {"Vzz_1e21_V_per_m2": 3.65, "asymmetry": 0.31}, "C9": {"Vzz_1e21_V_per_m2": 4.2, "asymmetry": 0.43}, "H1": {"Vzz_1e21_V_per_m2": 2.76, "asymmetry": 0.03, "isotope": "2H", "quadrupole_coupling_size_MHz": 0.191, "highest_NQR_line_MHz": 0.145}, "H2": {"Vzz_1e21_V_per_m2": 2.79, "asymmetry": 0.02, "isotope": "2H", "quadrupole_coupling_size_MHz": 0.192, "highest_NQR_line_MHz": 0.146}, "H3": {"Vzz_1e21_V_per_m2": 2.67, "asymmetry": 0.02, "isotope": "2H", "quadrupole_coupling_size_MHz": 0.185, "highest_NQR_line_MHz": 0.14}, "H4": {"Vzz_1e21_V_per_m2": 2.74, "asymmetry": 0.03, "isotope": "2H", "quadrupole_coupling_size_MHz": 0.189, "highest_NQR_line_MHz": 0.143}, "H5": {"Vzz_1e21_V_per_m2": 2.92, "asymmetry": 0.17, "isotope": "2H", "quadrupole_coupling_size_MHz": 0.202, "highest_NQR_line_MHz": 0.16}, "H6": {"Vzz_1e21_V_per_m2": 2.65, "asymmetry": 0.02, "isotope": "2H", "quadrupole_coupling_size_MHz": 0.183, "highest_NQR_line_MHz": 0.138}, "H7": {"Vzz_1e21_V_per_m2": 2.74, "asymmetry": 0.03, "isotope": "2H", "quadrupole_coupling_size_MHz": 0.189, "highest_NQR_line_MHz": 0.144}, "H8": {"Vzz_1e21_V_per_m2": 2.76, "asymmetry": 0.02, "isotope": "2H", "quadrupole_coupling_size_MHz": 0.19, "highest_NQR_line_MHz": 0.144}, "H9": {"Vzz_1e21_V_per_m2": 2.73, "asymmetry": 0.02, "isotope": "2H", "quadrupole_coupling_size_MHz": 0.189, "highest_NQR_line_MHz": 0.143}, "H10": {"Vzz_1e21_V_per_m2": 2.74, "asymmetry": 0.02, "isotope": "2H", "quadrupole_coupling_size_MHz": 0.189, "highest_NQR_line_MHz": 0.143}, "H11": {"Vzz_1e21_V_per_m2": 2.95, "asymmetry": 0.17, "isotope": "2H", "quadrupole_coupling_size_MHz": 0.204, "highest_NQR_line_MHz": 0.161}, "H12": {"Vzz_1e21_V_per_m2": 3.34, "asymmetry": 0.15, "isotope": "2H", "quadrupole_coupling_size_MHz": 0.231, "highest_NQR_line_MHz": 0.182}, "H13": {"Vzz_1e21_V_per_m2": 2.72, "asymmetry": 0.05, "isotope": "2H", "quadrupole_coupling_size_MHz": 0.188, "highest_NQR_line_MHz": 0.143}, "H14": {"Vzz_1e21_V_per_m2": 2.7, "asymmetry": 0.04, "isotope": "2H", "quadrupole_coupling_size_MHz": 0.187, "highest_NQR_line_MHz": 0.142}, "H15": {"Vzz_1e21_V_per_m2": 2.74, "asymmetry": 0.03, "isotope": "2H", "quadrupole_coupling_size_MHz": 0.19, "highest_NQR_line_MHz": 0.144}, "H16": {"Vzz_1e21_V_per_m2": 2.76, "asymmetry": 0.03, "isotope": "2H", "quadrupole_coupling_size_MHz": 0.191, "highest_NQR_line_MHz": 0.145}, "H17": {"Vzz_1e21_V_per_m2": 2.54, "asymmetry": 0.04, "isotope": "2H", "quadrupole_coupling_size_MHz": 0.176, "highest_NQR_line_MHz": 0.134}, "O1": {"Vzz_1e21_V_per_m2": -15.7, "asymmetry": 0.96, "isotope": "17O", "quadrupole_coupling_size_MHz": 9.72, "highest_NQR_line_MHz": 2.59}, "O2": {"Vzz_1e21_V_per_m2": -13.5, "asymmetry": 0.57, "isotope": "17O", "quadrupole_coupling_size_MHz": 8.37, "highest_NQR_line_MHz": 2.38}, "N": {"Vzz_1e21_V_per_m2": -5.02, "asymmetry": 0.42, "Vzz_axis": "at 89° to the line to its nearest atom, an H", "isotope": "14N", "quadrupole_coupling_size_MHz": 2.48, "highest_NQR_line_MHz": 2.12}}}, "structure": {"cell": {"a": 6.587, "b": 7.08, "c": 10.818, "alpha": 79.96, "beta": 73.98, "gamma": 71.24}, "sites": [["C", "2i", 0.0279, 0.1439, 0.3033], ["C", "2i", 0.0909, 0.7419, 0.5762], ["C", "2i", 0.115, 0.9464, 0.7451], ["C", "2i", 0.1646, 0.5133, 0.6014], ["C", "2i", 0.2778, 0.4577, 0.8183], ["C", "2i", 0.3428, 0.8111, 0.7571], ["C", "2i", 0.3468, 0.4181, 0.6746], ["C", "2i", 0.356, 0.6217, 0.8503], ["C", "2i", 0.3718, 0.2668, 0.8974], ["H", "2i", -0.0198, 0.7788, 0.5109], ["H", "2i", 0.0238, 1.0072, 0.8374], ["H", "2i", 0.0196, 0.4633, 0.6539], ["H", "2i", 0.1006, 0.2419, 0.2263], ["H", "2i", 0.0657, 0.2351, 0.9895], ["H", "2i", 0.098, 0.498, 0.8506], ["H", "2i", 0.1399, 0.0766, 0.6779], ["H", "2i", 0.168, 0.0199, 0.3238], ["H", "2i", 0.2328, 0.7948, 0.522], ["H", "2i", 0.2198, 0.4498, 0.5082], ["H", "2i", 0.296, 0.0462, 0.0302], ["H", "2i", 0.309, 0.716, 0.0232], ["H", "2i", 0.3969, 0.256, 0.6688], ["H", "2i", 0.4265, 0.8988, 0.7885], ["H", "2i", 0.4449, 0.7674, 0.662], ["H", "2i", 0.4946, 0.4649, 0.6264], ["H", "2i", 0.4694, 0.4453, 0.148], ["O", "2i", 0.2302, 0.6632, 0.9788], ["O", "2i", 0.4234, 0.8027, 0.1159], ["N", "2i", 0.2327, 0.1759, 0.9772]], "relaxed_in": "r²SCAN+rVV10", "starting_structure": "a measured one from the Crystallography Open Database"}, "ground_state": {"method": "r²SCAN+rVV10", "program": "dft", "energy_above_hull_meV_per_atom": 89, "magnetic_order": "none"}, "notes_on_the_results": {"notes": ["By Löwdin's projections, N's p orbital along the axis of Vzz holds 1.59 electrons, and the two across it 1.31 each on average. These counts move charge from anions to cations, so they compare only between sites with like neighbours, and to about 0.03 electron. In our tests such counts followed large changes of a gradient, but not always those of about 10%.", "Where the asymmetry is near 1, Vzz's sign and axis say little.", "The remaining notes are on the crystal's structure and ground state.", "Its volume ends 8% smaller than in the measured structure from which it began. The calculation leaves out thermal and zero-point expansion."]}, "run_times": {"this_property": ["r²SCAN+rVV10 single point with electric field gradients (58 atoms, 96 k-points): 20 s on 16 vCPUs (AMD EPYC).", "r²SCAN+rVV10 single point (58 atoms, 96 k-points): 32 s on 16 vCPUs (AMD EPYC).", "Together these used 14 vCPU-minutes."]}}